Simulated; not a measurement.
{"formula": "RuC3O3Br2", "space_group": "C2/m", "property": "refractive index and optical absorption", "method": {"name": "r²SCAN+rVV10 by independent particles, moved to HSE06's gap, without excitons, local fields, phonons or spin–orbit coupling", "program": "dft", "known_error": "In our tests on three crystals of molecules or rare-gas atoms the refractive index was 6 to 9% too high, partly because their relaxed cells are denser than the measured ones."}, "notes": ["If this gap lies between the filled and the empty d levels of Ru, excitations within that shell can absorb light far below it.", "The onsets rest on HSE06's gap, which is too narrow in such crystals, and leave out excitons, which lower a real edge and so take back much of that error, or reverse it. In our two tests, that gap lay 0.3 and 0.4 eV above the measured edge of absorption.", "Coordinates of k are in the reciprocal axes of the conventional cell.", "The remaining notes are on the crystal's structure and ground state.", "In a crystal of molecules, the gap in r²SCAN+rVV10 was typically 35 to 45% narrower than by G₀W₀ in our tests."], "caution": "Some of these results are doubtful; see the notes after them.", "structure": {"cell": {"a": 10.514, "b": 7.354, "c": 9.212, "beta": 107.31}, "sites": [["Ru", "4i", 0.0645, 0, 0.2154], ["C", "4i", 0.2438, 0, 0.209], ["C", "8j", 0.0963, 0.1873, 0.3606], ["O", "4i", 0.353, 0, 0.2139], ["O", "8j", 0.112, 0.3045, 0.4445], ["Br", "4g", 0, 0.2401, 0], ["Br", "4i", 0.1758, 0, 0.7708]], "relaxed_in": "r²SCAN+rVV10", "starting_structure": "a calculated one from the Materials Project"}, "values": {"refractive_index_at_long_wavelengths": 1.96, "electronic_permittivity": 3.84, "refractive_index_at_589_nm": 2.03, "refractive_index_at_589_nm_by_polarisation": {"at 38° from c": 1.99, "along b": 1.99, "at 20° from a": 2.1}, "birefringence_at_long_wavelengths": 0.084, "birefringence_at_589_nm": 0.109, "abbe_number": 20, "onset_of_direct_absorption_at_1_per_μm_eV": 3.62, "onset_above_band_gap_eV": 0.15, "onset_of_direct_absorption_at_10_per_μm_eV": 3.7, "direct_absorption_at_589_nm_per_μm": 0, "efficiency_of_an_ideal_solar_cell_0.5_μm_thick_by_direct_absorption_percent": 0.9}, "ground_state": {"method": "r²SCAN+rVV10", "program": "dft", "energy_above_hull_meV_per_atom": 48, "magnetic_order": "none"}, "notes_on_the_results": {"notes": ["Every transition is moved up by 0.90 eV, which makes the least direct gap 3.50 eV, as in HSE06. The band gap in HSE06 is 3.47 eV, and without phonons nothing is absorbed between the two.", "The transition across r²SCAN+rVV10's least direct gap, at a point near k = (0, 0.17, 0.5), is weak: its Kane energy 2|p|²/m is 0.01 eV, as a mean over polarisations. The first transition at that point whose mean Kane energy is 1 eV or more lies 2.22 eV higher.", "Some polarisation reaches 1 per μm at 3.56 eV, and at 3.67 eV all of them do, a spread of 0.10 eV. The first polarisation lies at 12° from c and the last along b, 90° apart.", "Up to 11 eV, the mean ε₂, smoothed by 0.1 eV, has peaks of 0.90 at 3.8 eV, 2.0 at 4.6 eV, 7.0 at 6.1 eV and 6.3 at 6.7 eV.", "Spin–orbit coupling, which is left out, narrows the band gap by 0.07 eV, and may move the onsets by as much."]}, "run_times": {"this_property": ["HSE06 single point with band energies (18 atoms, 30 k-points, bands at 6 k-points): 13 s on 16 vCPUs (AMD EPYC 9R45).", "r²SCAN+rVV10 single point with independent-particle optics (18 atoms, 48 k-points, 137 bands, k·p interpolation between the k-points): 53 s on 4 vCPUs (AMD EPYC).", "r²SCAN+rVV10 single point with independent-particle optics (18 atoms, 48 k-points, 1 k-point for the optics, 42 empty bands): 39 s on 4 vCPUs (AMD EPYC).", "Together these used 9.6 vCPU-minutes."]}}